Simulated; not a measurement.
{"material": "amorphous As₁₉S₇₃Te₈", "nominal_atomic_percent": {"As": 19.0, "S": 73.0, "Te": 8.0}, "how_its_cells_were_made": "A learned potential (a NEP) cooled 6 melts of about 100 atoms (starting temperature 1200 K) at 0.7 K/ps, under 0.3 GPa, and another, PET-MAD, annealed them. VASP, in r²SCAN+rVV10 without spin, then relaxed each glass's atoms and volume at 0 K. The melts were cooled under a load, which was chosen to bring six trial glasses near their measured densities. So fast a quench leaves more disorder than a real glass has, and the composition may really crystallise or unmix.", "cell": "Number 4 of 6. One cell's values scatter about the glass's.", "atoms_in_the_cell": {"As": 20, "S": 75, "Te": 8}, "structure": {"method": "A learned potential's quench, last relaxed in r²SCAN+rVV10 by our DFT code.", "cubic_cell_side_angstrom": 14.103, "positions_angstrom": {"As": [[3.13, 12.38, 2.91], [10.03, 11.35, 1.23], [5.13, 2.06, 7.89], [5.34, 0.05, 10.81], [12.1, 4.84, 11.55], [7.89, 6.87, 4.65], [9.9, 0.68, 0.1], [2.88, 9.24, 3.26], [8.23, 6.45, 8.24], [8.02, 2.62, 5.69], [9.67, 7.3, 11.56], [1.35, 3.6, 8.57], [10.85, 9.91, 9.02], [6.56, 12.27, 3.94], [2.69, 0.75, 13.92], [2.23, 9.19, 13.74], [10.91, 7.89, 3.06], [7.1, 10.2, 0.12], [5.29, 4.93, 9.85], [12.36, 4.63, 2.84]], "S": [[6.42, 5.17, 7.71], [1.39, 0.61, 1.71], [4.25, 11.26, 7.52], [11.16, 7.49, 13.32], [0.21, 1.05, 10.33], [0.1, 8.82, 12.94], [11.99, 0.03, 0.82], [13.84, 6.22, 3.5], [7.94, 13.26, 5.46], [1.62, 7.49, 6.51], [9.81, 5.28, 7.06], [6.06, 0.16, 8.62], [14.04, 2.25, 12.02], [5.88, 1.96, 5.74], [7.82, 4.62, 0.47], [11.92, 3.86, 4.95], [12.11, 11.03, 10.71], [0.32, 7.55, 11.35], [1.5, 13.16, 12.92], [0.29, 8.63, 9.63], [1.96, 11.01, 4.34], [8.17, 3.25, 1.89], [2.28, 9.25, 9.55], [12.72, 10.68, 3.21], [11.14, 7.84, 9.77], [11.87, 5.6, 13.68], [1.21, 8.93, 1.65], [3.15, 7.13, 13.3], [0.57, 2.48, 1.56], [10.36, 5.7, 2.98], [4.41, 1.99, 11.2], [6.69, 10.59, 5.58], [8.59, 2.24, 7.87], [12.5, 12.34, 7.32], [3.41, 13.06, 10.13], [12.04, 2.65, 12.24], [11.48, 12.14, 3.97], [10.03, 2.4, 1.62], [10.25, 3.5, 7.97], [4.29, 10.58, 2.09], [2.83, 12.06, 11.8], [5.86, 8.33, 10.13], [2.09, 3.65, 2.44], [4.48, 13.54, 0.42], [6.29, 10.93, 12.17], [9.23, 10.31, 13.45], [8.73, 10.07, 9.77], [13.26, 9.44, 4.76], [3.08, 1.03, 7.34], [8.9, 13.15, 10.9], [8.74, 8.48, 3.28], [13.47, 2.63, 5.39], [8.31, 12.03, 9.3], [9.84, 5.14, 11.14], [11.53, 8.38, 5.23], [8.83, 0.77, 4.57], [11.18, 13.6, 8.24], [11.87, 12.24, 0.07], [4.6, 13.31, 4.36], [4.86, 9.88, 6.0], [0.0, 6.24, 6.73], [8.19, 8.02, 6.62], [4.71, 5.84, 4.4], [5.75, 0.86, 1.17], [6.97, 1.3, 13.65], [14.04, 5.4, 8.62], [5.8, 7.53, 3.99], [4.94, 9.57, 11.48], [13.68, 2.15, 8.72], [2.58, 1.75, 5.5], [13.93, 13.39, 6.35], [6.87, 7.96, 14.0], [8.76, 13.2, 1.31], [6.41, 6.56, 11.05], [3.38, 5.87, 9.52]], "Te": [[1.44, 5.89, 1.78], [12.83, 0.02, 4.21], [4.82, 7.25, 0.98], [6.28, 3.41, 12.76], [1.95, 10.91, 7.76], [1.5, 3.96, 5.8], [11.37, 13.29, 10.73], [3.82, 6.23, 6.75]]}}, "density": {"method": "The volume that VASP's r²SCAN+rVV10 gave after the learned potential's quench.", "known_error": "It was about 4% under the measured density in 32 chalcogenide glasses and films.", "g_per_cm3": 2.92}, "thermal_conductivity": {"method": "Calculated by the harmonic theory of Allen and Feldman, in r²SCAN+rVV10 without spin, by our plane-wave PAW DFT code. That relaxed the cell's atoms again at its volume, to 0.003 eV/Å, and found its force constants by perturbation theory, at 300 eV and Γ. They were interpolated to 4×4×4 wavevectors, with the long-ranged forces of the Born charges. A mode's diffusivity sums its couplings to the others by the heat flux, and we gave that sum's delta function a Gaussian's standard deviation of 0.52 meV, which is four spacings of the lower half of the modes. The modes have Bose–Einstein statistics, and the structure is frozen at every temperature. Anharmonicity, the long free paths of sound waves, any electrons' heat and a film's interfaces are left out.", "known_error": "It usually reads low, and it failed its check on changes. For about 35 chalcogenide glasses and films at room temperature, it gave a median of about 0.75 of the measured value, and 0.6 to 1.15 for eight in ten. Most bulk selenides read about 0.7, as did Ge₂Sb₂Te₅, the best-measured film, while one laboratory's films and two Te-rich glasses mostly read high. It followed the changes among bulk Ge–Ga–Se glasses, but among like tellurides it did worse than assuming none. Other temperatures are unchecked, and many such glasses soften or crystallise below 600 K.", "at_300_k_w_per_m_k": 0.157, "along_x_y_and_z_at_300_k_w_per_m_k": [0.15, 0.177, 0.144], "by_temperature_w_per_m_k": {"100 K": 0.138, "150 K": 0.148, "200 K": 0.153, "250 K": 0.155, "300 K": 0.157, "400 K": 0.158, "500 K": 0.159, "600 K": 0.16}}, "dielectric_response": {"method": "Perturbation theory in r²SCAN+rVV10 by our DFT code, on one shifted k-point, with the ions' part from the harmonic modes at Γ. One soft mode can dominate that part in a cell.", "known_error": "These weren't checked against measurements, and defect levels in a quenched cell's gap can inflate them. In 99 chalcogenide cells the electronic constant was a median 6% above that of a method in VASP, and the static one 9%.", "electronic_dielectric_constant": 6.5, "static_dielectric_constant": 9.13, "mean_born_charges_e": {"As": 1.73, "S": -0.63, "Te": 1.61}}, "run_times": ["r²SCAN+rVV10 relaxation, perturbation theory with a field and Allen–Feldman sums in our DFT code (103 atoms): 550 s on 16 vCPUs (AMD EPYC)."]}